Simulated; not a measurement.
{"material": "amorphous Si₆₉Mg₂₁Al₁₀ oxide", "family": "silicate glasses and oxynitrides", "design": {"base": "Si", "second": "Al", "second_percent": 10, "third": "Mg", "third_percent": 21, "fourth": null, "fourth_percent": 0, "nitrogen": 0}, "nominal_atomic_percent": {"Al": 3.65, "Mg": 7.66, "O": 63.5, "Si": 25.18}, "method": "One cell of this glass, which learned potentials quenched from the melt and DFT then relaxed. One cell's values scatter about the glass's. Springs kept the hot anions from pairing. So fast a quench leaves more disorder than a real glass has, and the composition may really crystallise or unmix. VASP then calculated the cells in r²SCAN+rVV10 at one k-point, without spin. A cell counts as relaxed if no force is over 0.15 eV/Å. A learned potential proposes how the ions follow a strain or a field, and directions in which it slides are pinned. That can leave one cell's modulus a fifth too high. The moduli are Voigt's averages, an upper bound. Neighbours are counted within 1.32 times the cation's usual distance to its three nearest anions, and their means are over the cations. The mean bond length averages each kind of bond's median. The formation energy is from the elements' crystals and molecules, whose runs had their own cutoff and k-meshes, with no correction. The electrons' responses are plain r²SCAN's. The spectrum is of independent electrons on a finer mesh, with the empty bands raised by HSE06's shift. Tauc's line is fitted where α is 30,000 to 200,000 per cm, and no gap is given where it ends well below the cells' lowest transitions. The index is at 633 nm, from ε∞ in a finite field, with that spectrum's dispersion.", "check_against_measurements": {"summary": "Against measurements on dense films and bulk glasses of oxides and oxynitrides, this method's mean error, and its root-mean-square error in a change, were: density 1% low and 5% (45 cases); Young's modulus 18% low and 21% (29 cases); index 1% high and 3% (34 cases); dielectric constant κ 3% low and 37% (76 cases); Tauc gap 13% low and 23% (31 cases, and 1 with no value). Over amorphous materials of all sorts, they were 1% high and 2% for 50 bond lengths, and 1% high and 13% for 53 coordination numbers. No formation energy or thermal conductivity was compared.", "properties": {"density": {"bar": "met", "least_change_taken_as_resolved": "12%"}, "Young's modulus": {"bar": "missed, with an error in a change of 21% (23% among films), against a bar of 11% and 64% for predicting no change", "least_change_taken_as_resolved": "26%"}, "refractive index": {"bar": "missed, with an error in a change of 4.1% among films, against a bar of 3.5% and 19% for predicting no change", "least_change_taken_as_resolved": "7%"}, "dielectric constant κ": {"bar": "missed, with an error in a change of 37% (45% among films), against a bar of 15% and 90% for predicting no change", "least_change_taken_as_resolved": "57%"}, "Tauc gap": {"bar": "missed, with an error in a change of 23%, against a bar of 9% and 39% for predicting no change", "least_change_taken_as_resolved": "26%"}, "mean bond length": {"bar": "missed, with an error in a change of 2.7% among films, against a bar of 2% and 22% for predicting no change", "least_change_taken_as_resolved": "4%"}, "mean coordination number": {"bar": "missed, with an error in a change of 13% (15% among films), against a bar of 10% and 69% for predicting no change", "least_change_taken_as_resolved": "17%"}}}, "atoms_in_the_cell": {"Al": 4, "Mg": 8, "O": 64, "Si": 25}, "density_g_per_cm3": 2.489, "youngs_modulus_gpa": 83.27, "mean_coordination": 4.108, "mean_bond_length_angstrom": 1.727, "formation_energy_ev_per_atom": -2.995, "static_dielectric_constant": 5.228, "refractive_index": 1.529, "tauc_gap_ev": 6.434, "bulk_modulus_gpa": 52.556, "shear_modulus_gpa": 33.687, "electronic_dielectric_constant": 2.311, "hse06_gap_between_levels_at_gamma_ev": 5.416, "failures": [], "structure_from_the_learned_potential": {"cubic_cell_side_angstrom": 11.065, "positions_angstrom": {"Al": [[10.494, 10.633, 5.488], [7.059, 8.777, 10.554], [7.79, 9.567, 2.425], [5.587, 7.928, 6.664]], "Mg": [[2.148, 7.358, 3.298], [8.334, 9.458, 7.966], [0.236, 6.26, 1.203], [0.463, 6.022, 7.099], [1.53, 8.118, 9.779], [2.879, 9.173, 5.45], [2.368, 4.585, 8.743], [9.463, 6.896, 4.099]], "O": [[10.963, 1.16, 2.197], [10.619, 3.002, 6.45], [2.283, 5.049, 10.604], [4.551, 5.587, 9.028], [4.624, 8.181, 8.12], [2.743, 9.167, 3.44], [8.728, 6.48, 0.031], [7.021, 9.351, 3.977], [9.826, 6.753, 6.037], [4.872, 10.68, 3.245], [6.844, 9.2, 1.079], [6.137, 3.75, 7.998], [0.371, 9.673, 1.681], [7.43, 7.818, 7.014], [6.678, 10.034, 9.375], [8.771, 2.66, 2.644], [0.157, 7.259, 2.972], [2.94, 0.658, 9.318], [8.557, 0.049, 2.225], [3.361, 7.449, 10.328], [6.133, 7.365, 10.109], [9.852, 4.781, 1.593], [2.514, 7.232, 5.191], [8.75, 8.662, 9.786], [0.989, 9.986, 9.034], [8.348, 3.946, 10.571], [5.556, 3.839, 10.783], [0.218, 0.997, 4.935], [8.73, 5.16, 3.883], [4.893, 6.439, 6.16], [7.099, 5.107, 1.459], [9.352, 6.525, 8.495], [6.254, 0.475, 5.339], [11.035, 7.287, 10.565], [9.406, 1.685, 0.272], [3.645, 5.015, 4.436], [5.174, 3.873, 2.55], [2.456, 0.307, 2.004], [2.879, 0.31, 4.651], [10.114, 9.731, 7.146], [0.938, 0.521, 10.988], [5.297, 1.008, 8.381], [9.449, 2.554, 8.762], [4.972, 9.252, 5.609], [8.875, 0.242, 5.349], [7.667, 0.271, 7.572], [7.668, 2.528, 6.265], [1.39, 9.948, 6.378], [0.715, 1.634, 8.51], [6.009, 4.16, 5.196], [4.541, 5.841, 0.98], [10.861, 3.564, 3.883], [2.131, 6.697, 1.501], [4.299, 2.42, 4.462], [0.444, 4.347, 8.416], [7.295, 1.586, 9.878], [3.318, 1.584, 6.847], [1.888, 2.871, 5.152], [3.816, 3.133, 8.913], [0.887, 7.761, 7.952], [9.111, 8.376, 2.566], [2.451, 5.37, 6.937], [7.84, 5.176, 6.791], [10.728, 9.402, 4.3]], "Si": [[3.253, 10.653, 3.218], [3.07, 1.792, 5.27], [10.85, 2.93, 8.049], [7.648, 0.928, 6.029], [9.503, 4.029, 3.132], [9.366, 1.343, 1.875], [3.391, 5.997, 5.764], [6.702, 0.476, 8.886], [4.743, 7.208, 9.373], [4.806, 3.913, 4.14], [0.564, 9.286, 7.546], [0.301, 2.558, 5.068], [9.541, 7.258, 9.942], [10.653, 8.813, 2.836], [6.886, 3.915, 6.526], [5.584, 4.631, 1.18], [5.8, 10.203, 4.518], [1.342, 0.484, 9.451], [0.921, 0.147, 1.491], [5.154, 4.091, 9.224], [8.57, 6.576, 7.039], [8.647, 2.424, 10.145], [3.825, 1.573, 8.344], [3.079, 6.143, 0.354], [8.482, 5.04, 0.659]]}}, "structure_relaxed_by_dft": {"cubic_cell_side_angstrom": 11.061, "positions_angstrom": {"Al": [[10.5, 10.621, 5.491], [7.062, 8.777, 10.552], [7.786, 9.55, 2.422], [5.59, 7.929, 6.657]], "Mg": [[2.148, 7.354, 3.31], [8.329, 9.456, 7.972], [0.254, 6.247, 1.204], [0.48, 6.014, 7.081], [1.536, 8.105, 9.778], [2.875, 9.172, 5.457], [2.366, 4.586, 8.745], [9.448, 6.893, 4.1]], "O": [[10.947, 1.171, 2.195], [10.625, 3.001, 6.441], [2.276, 5.066, 10.602], [4.547, 5.589, 9.026], [4.614, 8.186, 8.104], [2.741, 9.161, 3.446], [8.712, 6.492, 0.035], [7.028, 9.34, 3.98], [9.833, 6.743, 6.037], [4.875, 10.676, 3.239], [6.83, 9.174, 1.087], [6.135, 3.75, 7.992], [0.362, 9.674, 1.684], [7.43, 7.818, 7.01], [6.679, 10.039, 9.383], [8.751, 2.659, 2.634], [0.16, 7.247, 2.975], [2.94, 0.651, 9.316], [8.545, 0.04, 2.225], [3.37, 7.451, 10.323], [6.147, 7.367, 10.08], [9.845, 4.785, 1.596], [2.512, 7.229, 5.206], [8.754, 8.679, 9.794], [0.986, 9.982, 9.029], [8.354, 3.957, 10.562], [5.555, 3.836, 10.779], [0.231, 0.988, 4.934], [8.712, 5.156, 3.885], [4.903, 6.436, 6.163], [7.095, 5.102, 1.462], [9.342, 6.535, 8.503], [6.259, 0.474, 5.332], [11.035, 7.283, 10.569], [9.38, 1.673, 0.262], [3.654, 5.013, 4.435], [5.174, 3.859, 2.549], [2.446, 0.312, 2.02], [2.891, 0.302, 4.664], [10.103, 9.72, 7.15], [0.938, 0.526, 10.987], [5.287, 0.998, 8.345], [9.443, 2.555, 8.75], [4.971, 9.25, 5.602], [8.888, 0.25, 5.346], [7.661, 0.263, 7.563], [7.672, 2.526, 6.265], [1.38, 9.946, 6.375], [0.712, 1.629, 8.504], [6.02, 4.166, 5.194], [4.544, 5.839, 0.984], [10.845, 3.559, 3.876], [2.141, 6.717, 1.505], [4.312, 2.417, 4.479], [0.444, 4.349, 8.409], [7.273, 1.609, 9.847], [3.285, 1.602, 6.851], [1.889, 2.876, 5.115], [3.814, 3.133, 8.915], [0.889, 7.748, 7.95], [9.108, 8.364, 2.564], [2.463, 5.353, 6.937], [7.85, 5.173, 6.802], [10.721, 9.387, 4.305]], "Si": [[3.254, 10.648, 3.223], [3.066, 1.795, 5.268], [10.848, 2.93, 8.042], [7.655, 0.927, 6.024], [9.487, 4.026, 3.129], [9.348, 1.339, 1.868], [3.4, 5.99, 5.766], [6.689, 0.478, 8.873], [4.746, 7.212, 9.36], [4.816, 3.908, 4.141], [0.559, 9.275, 7.547], [0.301, 2.553, 5.055], [9.538, 7.269, 9.949], [10.65, 8.803, 2.838], [6.893, 3.916, 6.526], [5.581, 4.623, 1.182], [5.804, 10.197, 4.513], [1.34, 0.482, 9.45], [0.912, 0.153, 1.495], [5.152, 4.093, 9.22], [8.575, 6.577, 7.043], [8.634, 2.432, 10.13], [3.817, 1.575, 8.34], [3.087, 6.152, 0.359], [8.477, 5.048, 0.659]]}}, "run_times": ["melt and quench on the learned potential PET-MAD-S 1.6 (with VASP's single points, to correct its pressure), 6 runs (99 to 101 atoms): 4,930 to 8,057 s each on 4 vCPUs (AMD EPYC).", "r²SCAN+rVV10 relaxation in VASP, 6 runs (99 to 101 atoms): 221 to 764 s each on 16 vCPUs (AMD EPYC, Intel Xeon).", "r²SCAN response to a field in VASP, 4 runs (99 to 101 atoms): 721 to 1,322 s each on 16 vCPUs (AMD EPYC, Intel Xeon).", "r²SCAN response to a field in VASP (again, by damped steps, as the Born charges had missed their sum rule), 3 runs (99 to 101 atoms): 944 to 1,540 s each on 16 vCPUs (AMD EPYC, Intel Xeon).", "r²SCAN+rVV10 force constants in VASP, 4 runs (99 to 101 atoms): 443 to 1,266 s each on 16 vCPUs (AMD EPYC, Intel Xeon).", "r²SCAN+rVV10 elastic constants in VASP, 6 runs (99 to 101 atoms): 645 to 1,116 s each on 16 vCPUs (AMD EPYC, Intel Xeon).", "HSE06 levels in VASP, 4 runs (99 to 101 atoms): 113 to 170 s each on 16 vCPUs (AMD EPYC).", "r²SCAN optical spectrum in VASP, 4 runs (99 to 101 atoms): 531 to 1,001 s each on 16 vCPUs (AMD EPYC)."]}